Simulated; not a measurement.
{"formula": "Ta5WAs2", "space_group": "Immm", "property": "relaxed structure and formation energy", "method": {"name": "r²SCAN", "program": "dft", "known_error": "On compounds other than oxides and halides in our tests, it missed measured formation enthalpies by 0.06 eV per atom and volumes by 1.6% on average. Its competing phases and elements may have used any of our builds. Put on one zero, their energies agreed within 0.13 meV per atom in nine of ten, but about one magnetic run in fifty ended in another state."}, "notes": ["A learned potential took the relaxation's first steps, and DFT finished it. No distortion of lower symmetry was looked for, except any that an order of spins or orbitals brings, so the crystal may be unstable against one.", "The values with spin–orbit coupling rest on a further run, with no atom moved. All the others leave it out.", "The hull is built from a list of measured and predicted phases of these elements, in the same method. Most of those were relaxed by a learned potential and then loosely by DFT, which in a few left the potential's cell as it was.", "In our tests the cohesive energies of 22 transition metals missed by 0.4 eV per atom on average, and a compound carries its elements' errors in proportion.", "The states at the Fermi level are averaged over about 0.1 eV.", "A label such as Ta1 counts that element's sites, in the structure's order.", "The formation energy is relative to bcc Ta, bcc W and black As (not its usual form).", "Our list of phases has no other structure of this formula, so none was compared."], "structure": {"cell": {"a": 3.315, "b": 6.607, "c": 12.9}, "sites": [["Ta", "2a", 0, 0, 0], ["Ta", "8l", 0, 0.2369, 0.376], ["W", "2d", 0.5, 0, 0.5], ["As", "4i", 0, 0, 0.212]], "relaxed_in": "r²SCAN", "before_relaxation": {"source": "a calculated one from the Alexandria database", "space_group": "Immm", "cell": {"a": 3.309, "b": 6.69, "c": 12.925}, "sites": [["Ta", "2a", 0, 0, 0], ["Ta", "8l", 0, 0.2366, 0.3757], ["W", "2d", 0.5, 0, 0.5], ["As", "4i", 0, 0, 0.2127]]}}, "values": {"formation_energy_eV_per_atom": -0.297, "energy_above_hull_meV_per_atom": 99, "cohesive_energy_eV_per_atom": 6.98, "band_gap_eV": 0.0, "states_at_fermi_level_per_eV_per_atom": 0.63, "unenhanced_sommerfeld_coefficient_mJ_per_K2_per_mol_of_atoms": 1.48, "density_g_per_cm3": 14.56, "volume_Å3_per_atom": 17.66, "magnetic_order": "none", "formation_energy_with_spin_orbit_eV_per_atom": -0.303, "band_gap_with_spin_orbit_eV": 0.0, "states_at_fermi_level_with_spin_orbit_per_eV_per_atom": 0.64, "dimensions_of_bonding": 3, "is_polar": false, "nearest_neighbours_Å": {"Ta–As": 2.63, "Ta–W": 2.78}, "neighbours": {"Ta1": "2 As at 2.74 Å, 10 Ta (8 at 2.89 and 2 at 3.32 Å) and 2 W at 3.30 Å", "Ta2": "3 As (1 at 2.63 and 2 at 2.66 Å), 2 W at 2.78 Å and 9 Ta at 2.89 to 3.65 Å", "W": "10 Ta (8 at 2.78 and 2 at 3.30 Å) and 2 W at 3.32 Å [distorted cuboctahedron]", "As": "7 Ta (2 at 2.63, 4 at 2.66 and 1 at 2.74 Å)"}, "lowest_mixture_of_other_formulas": [{"formula": "Ta3As", "space_group": "P4_2/n", "share_of_atoms": 0.571, "formation_energy_eV_per_atom": -0.402, "structure_is_from": "the Materials Project"}, {"formula": "Ta5As4", "space_group": "I4/m", "share_of_atoms": 0.241, "formation_energy_eV_per_atom": -0.597, "structure_is_from": "the Materials Project"}, {"formula": "TaW2", "space_group": "I4/mmm", "share_of_atoms": 0.188, "formation_energy_eV_per_atom": -0.119, "structure_is_from": "OQMD"}], "energy_above_that_mixture_meV_per_atom": 99}, "notes_on_the_results": {"notes": ["Through its 2 As, Ta1 shares corners with 12 Ta (Ta–As–Ta 65 to 144°). Through its 3 As, Ta2 shares edges with 3 Ta, and corners with 12 Ta (Ta–As–Ta 65 to 144°). That count leaves out W.", "No lower state came from starting with parallel or opposed spins."]}, "run_times": {"relaxation_and_ground_state": ["The learned potential PET-MAD, first guess at the structure, which DFT may not use (8 atoms): 10 s on 4 vCPUs (Intel Xeon).", "r²SCAN single point, 8 runs (8 atoms): from 10 s (288 k-points, light settings) to 28 s (288 k-points, spin-polarised, light settings) on 4 vCPUs (Intel Xeon), summing to 2.8 min.", "r²SCAN single point, 3 runs (spin-polarised, light settings): from 11 s to 28 s (both of those: 16 atoms, 144 k-points) on 16 vCPUs, summing to 52 s.", "r²SCAN relaxation (8 atoms, 288 k-points, 6 steps): 8 s on 16 vCPUs (AMD EPYC).", "r²SCAN single point with band energies (8 atoms, 288 k-points, bands at 249 k-points): 5 s on 16 vCPUs (AMD EPYC).", "r²SCAN single point with density of states (8 atoms, 135 k-points, 1,080-point k-mesh for the density of states): 37 s on 4 vCPUs (Intel Xeon).", "r²SCAN+SOC single point with density of states (8 atoms, 135 k-points, 1,080-point k-mesh for the density of states): 14 s on 16 vCPUs (AMD EPYC).", "Together these used 35 vCPU-minutes."]}}